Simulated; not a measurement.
{"material": "HfO2 with Sn on 6.25% of the cation sites, as a (111) film at +2% biaxial strain", "series": ["HfO2 with 2 X on cation sites, in a cell of 32 formula units, as a (111) film at +2% strain: the element X changes", "Fluorite oxides with 2 Sn on cation sites, in a cell of 32 formula units, as a (111) film at +2% strain: the host changes", "HfO2 with 2 Sn on cation sites, in a cell of 32 formula units, as a (111) film: the strain changes"], "method": "Plane-wave PAW DFT in our DFT code, with static nuclei, in a neutral periodic cell of 32 formula units, Hf30Sn2O64. Structures were searched with the learned potential PET-MAD, which also proposed the steps, and relaxed on r²SCAN+rVV10's forces at the k-point (¼, ¼, ¼). Values in r²SCAN, PBEsol and LDA are each relaxed again in that functional, on its own lattice, and HSE06's are single points on the r²SCAN+rVV10 structures. Energies, gaps and charges are taken on four k-points that include Γ, after a search for lower electronic states, which also tries spin in the main method, and in the others if the gap is narrow. A gap is between the last filled and the first empty level there, a defect's included. The smooth cutoff is centred at 570 eV, or 510 eV in HSE06. The film is a bulk cell with no surfaces, whose plane is held at this strain from the same composition's stress-free polar phase (positive is tensile). It can stretch and shear out of that plane. The polar phase's long axis is a, its polar and spacer layers alternate along b, and its polar axis is c. Space groups are those of the pure oxides. The starting state was tested for a plateau by relaxing its atoms further, towards 0.001 eV/Å, and then its cell if they moved, and any fall of over 0.5 meV per formula unit was kept. The reversed states and any minimum on a route weren't tested so. The cations are in one fixed quasi-random arrangement. Coordinations are Hoppe's effective ones, with their weighted bond lengths. The dopants' and vacancies' sites aren't searched again in the reversed state, so it can differ in energy. Uniform reversal is a climbing elastic band on which the rows of anions along c are held in step, as is the ions' net shift along a and b. The atoms are otherwise free. A barrier is its top over the starting state. That top wasn't tested for a second unstable direction, so a lower way may lie beside it. The polarisation is half the charge that a reversal moves along c, by Berry phases. Those phases, and the images' and the reversed state's energies, are at (¼, ¼, ¼). The steepest slope is the field along c at which the band's own path would run downhill throughout. Nothing is relaxed in a field, so it only estimates the intrinsic coercive field. Real films switch by nuclei and moving walls, at lower fields. The free path holds no atoms, and its barrier depends on the cell's size. It was searched with PET-MAD, on which its way between the saddles rests. The other methods have only the saddle that is highest in the main one.", "known_errors": ["The checks against measurements give mean differences, for r²SCAN+rVV10 unless another method is named. Our marks were set beforehand. A value's is in brackets, and changes between compositions or stresses have to be within 50% of their size, with 80% going the right way.", "The polarisation by the tetragonal route, against spontaneous ones inferred from Y-doped HfO2 films: 12% off on 3 values (mark 20%). This met our marks.", "That polarisation, against √3 times the remanent one of (111) HfO2 films with Ce, Y or Zr: 2.1 times as large on 5 values (mark 20%); the changes are 46% off; 2 of 2 go the right way. This missed our marks. A remanent value counts only the part of a film that is polar and switches.", "The steepest slope of a uniform reversal's energy against its polarisation, on the route where it's least, against the coercive fields along c of (111) HfO2 films with Ce, Y or Zr: 7.7 times as large on 5 values (mark 50%). This missed our marks. Films switch by nuclei and moving walls.", "Barriers have no measured values. Other dopants weren't checked, nor the effects of vacancies or strain.", "VASP's r²SCAN+rVV10 differs by 4% on 22 barriers (of 74 meV per formula unit on average).", "In undoped crystals, on 24 barriers (of 106 meV per formula unit on average), the differences from the RPA are 5% for r²SCAN+rVV10, 7% for r²SCAN, 5% for PBEsol, 9% for LDA and 12% for HSE06.", "The free path is searched twice, the second time harder, and the lower sound one is kept. ", "Our DFT code warns that the Berry phases' mesh is coarse, but 2×2×4 k-points changed 15 polarisations by 0.3% at most.", "Another quasi-random arrangement of the dopants changed 48 uniform barriers by 11% on average, and 37 meV per formula unit at most."], "starting_state": {"r²SCAN+rVV10": {"a_b_c_A": [5.296, 5.053, 5.076], "angles_deg": [91.5, 91.3, 91.2], "volume_per_cation_site_A3": 33.92, "by_element": {"Sn": {"coordination": 6.1, "bond_A": 2.098, "bader_charge_e": 2.58}, "Hf": {"coordination": 6.6, "bond_A": 2.138, "bader_charge_e": 2.74}, "O": {"coordination": 3.3, "bond_A": 2.136, "bader_charge_e": -1.36}}, "mean_anion_shifts_from_fluorite_A": {"tetragonal_along_a": 0.371, "polar_along_c": 0.251, "antipolar_along_c": 0.271}, "mean_stress_in_the_plane_GPa": 6.2}, "gap_eV": {"r²SCAN+rVV10": 4.47, "HSE06": 5.58}}, "uniform_reversal": {"by the tetragonal structure": {"motion": "The threefold oxygens go back through their fluorite sites, and the same layers end polar.", "barrier_meV_per_formula_unit": {"r²SCAN+rVV10": 69.3, "r²SCAN": 66.8, "PBEsol": 63.1, "LDA": 64.7, "HSE06": 67.2}, "polarisation_uC_per_cm2": {"r²SCAN+rVV10": 45.9, "r²SCAN": 42.6, "PBEsol": 46.5, "LDA": 50.1}, "steepest_slope_as_a_field_there_and_back_MV_per_cm": {"r²SCAN+rVV10": [12.9, 19.4], "r²SCAN": [11.6, 18.8], "PBEsol": [12.6, 17.6], "LDA": [13.4, 18.1]}, "reversed_state's_energy_meV_per_formula_unit": {"r²SCAN+rVV10": 5.1, "r²SCAN": 6.2, "PBEsol": 4.8, "LDA": 4.2}, "r²SCAN+rVV10": {"tetragonal_minimum": "a distorted one, in which only 53% of the Hf and Zr that could have eight bonds keep them", "polarisation_normal_to_the_film_uC_per_cm2": 26.2, "anions'_mean_travel_against_the_cations_A": 0.508, "effective_charge_of_an_anion_over_that_travel_e": -1.92, "images": {"charge_switched_uC_per_cm2": [0.0, 7.0, 13.8, 21.3, 31.1, 38.0, 45.6, 53.4, 65.4, 71.6, 78.2, 84.9, 91.9], "energy_meV_per_formula_unit": [0.0, 7.5, 24.9, 42.5, 50.7, 48.7, 45.7, 55.3, 69.4, 64.2, 44.8, 18.1, 5.1], "largest_force_left_eV_per_A": 0.04}}, "top": {"r²SCAN+rVV10": {"a_b_c_A": [5.248, 5.079, 5.075], "angles_deg": [91.2, 91.8, 91.5], "volume_per_cation_site_A3": 33.77, "by_element": {"Sn": {"coordination": 4.9, "bond_A": 2.041, "bader_charge_e": 2.57}, "Hf": {"coordination": 6.2, "bond_A": 2.122, "bader_charge_e": 2.74}, "O": {"bond_A": 2.119, "bader_charge_e": -1.36}}, "mean_anion_shifts_from_fluorite_A": {"tetragonal_along_a": 0.324, "polar_along_c": -0.103, "antipolar_along_c": -0.069}, "mean_stress_in_the_plane_GPa": 3.3}, "gap_eV": {"r²SCAN+rVV10": 4.66, "HSE06": 5.78}}}, "with the layers changing roles": {"motion": "The spacer layers turn polar as the polar ones turn into spacers. Halfway is the Pbcn structure, or the tetragonal one where the antipolar shift vanishes.", "barrier_meV_per_formula_unit": {"r²SCAN+rVV10": 45.1, "r²SCAN": 23.1, "PBEsol": 45.1, "HSE06": 16.9}, "HSE06_along_the_band": {"about": "The r²SCAN+rVV10 top is image 8, where the start is 0. HSE06 was run on each inner image whose r²SCAN+rVV10 energy over the start is positive and exceeds 80% of HSE06's at that top, and its highest counts as its top. Its own path wasn't relaxed.", "energy_by_image_meV_per_formula_unit": {"2": 11.7, "3": 16.9, "4": 12.7, "5": -0.8, "6": -10.0, "7": -0.7, "8": 12.8, "9": 16.9, "10": 11.6}}, "polarisation_uC_per_cm2": {"r²SCAN+rVV10": 45.4, "r²SCAN": 41.7, "PBEsol": 45.8, "LDA": 49.7}, "steepest_slope_as_a_field_there_and_back_MV_per_cm": {"r²SCAN+rVV10": [10.9, 10.9], "r²SCAN": [7.8, 7.8], "PBEsol": [11.6, 11.5], "LDA": [15.9, 15.9]}, "reversed_state's_energy_meV_per_formula_unit": {"r²SCAN+rVV10": 0.0, "r²SCAN": 0.0, "PBEsol": 0.0, "LDA": 0.0}, "antipolar_shift_near_halfway_A": {"r²SCAN+rVV10": 0.35, "r²SCAN": 0.36, "PBEsol": 0.35, "LDA": 0.33}, "r²SCAN+rVV10": {"polarisation_normal_to_the_film_uC_per_cm2": 25.9, "anions'_mean_travel_against_the_cations_A": 0.503, "effective_charge_of_an_anion_over_that_travel_e": -1.91, "images": {"charge_switched_uC_per_cm2": [0.0, 7.5, 15.9, 23.8, 30.2, 38.5, 45.1, 52.4, 60.5, 67.0, 74.9, 83.2, 90.7], "energy_meV_per_formula_unit": [0.0, 8.3, 27.1, 41.4, 45.1, 40.4, 36.6, 40.5, 45.1, 41.2, 26.9, 8.3, 0.0], "largest_force_left_eV_per_A": 0.04}}, "top": {"r²SCAN+rVV10": {"a_b_c_A": [5.469, 5.007, 5.144], "angles_deg": [91.3, 88.6, 89.7], "volume_per_cation_site_A3": 35.2, "by_element": {"Sn": {"coordination": 5.9, "bond_A": 2.065, "bader_charge_e": 2.61}, "Hf": {"coordination": 5.8, "bond_A": 2.092, "bader_charge_e": 2.74}, "O": {"coordination": 2.9, "bond_A": 2.091, "bader_charge_e": -1.37}}, "mean_anion_shifts_from_fluorite_A": {"tetragonal_along_a": 0.471, "polar_along_c": -0.093, "antipolar_along_c": 0.305}, "mean_stress_in_the_plane_GPa": 1.9}, "gap_eV": {"r²SCAN+rVV10": 5.01, "HSE06": 6.15}}}, "across the cation planes": {"motion": "The threefold oxygens go on through a plane of cations, by the Pbcm structure. That moves charge the opposite way to the other two routes.", "barrier_meV_per_formula_unit": {"r²SCAN+rVV10": 187.8, "r²SCAN": 203.6, "PBEsol": 187.5, "LDA": 185.5, "HSE06": 218.7}, "polarisation_uC_per_cm2": {"r²SCAN+rVV10": 74.1, "r²SCAN": 76.6, "PBEsol": 73.5, "LDA": 72.1}, "steepest_slope_as_a_field_there_and_back_MV_per_cm": {"r²SCAN+rVV10": [17.3, 17.8], "r²SCAN": [17.9, 18.4], "PBEsol": [17.5, 18.1], "LDA": [18.5, 19.2]}, "reversed_state's_energy_meV_per_formula_unit": {"r²SCAN+rVV10": 4.7, "r²SCAN": 5.6, "PBEsol": 4.4, "LDA": 4.0}, "r²SCAN+rVV10": {"polarisation_normal_to_the_film_uC_per_cm2": 42.3, "anions'_mean_travel_against_the_cations_A": 0.763, "effective_charge_of_an_anion_over_that_travel_e": -2.06, "images": {"charge_switched_uC_per_cm2": [0.0, 8.5, 20.0, 35.7, 54.4, 75.0, 94.8, 113.0, 128.4, 139.7, 148.1], "energy_meV_per_formula_unit": [0.0, 10.7, 46.2, 103.1, 162.0, 187.4, 164.4, 108.6, 50.4, 14.9, 4.7], "largest_force_left_eV_per_A": 0.05}}, "top": {"r²SCAN+rVV10": {"a_b_c_A": [5.318, 5.005, 5.008], "angles_deg": [92.9, 91.8, 91.5], "volume_per_cation_site_A3": 33.25, "by_element": {"Sn": {"coordination": 5.8, "bond_A": 2.094, "bader_charge_e": 2.56}, "Hf": {"coordination": 6.1, "bond_A": 2.126, "bader_charge_e": 2.72}, "O": {"bond_A": 2.111, "bader_charge_e": -1.36}}, "mean_anion_shifts_from_fluorite_A": {"tetragonal_along_a": 0.358, "polar_along_c": 0.628, "antipolar_along_c": 0.627}, "mean_stress_in_the_plane_GPa": 8.2}, "gap_eV": {"r²SCAN+rVV10": 4.23, "HSE06": 5.22}}}}, "easiest_uniform_route": {"r²SCAN+rVV10": "with the layers changing roles", "r²SCAN": "with the layers changing roles", "PBEsol": "with the layers changing roles", "LDA": "by the tetragonal structure", "HSE06": "with the layers changing roles"}, "lowest_free_path_found": {"search": "PET-MAD relaxed 14 paths, towards 3 reversed states. The one that was kept, by its r²SCAN+rVV10 top, began as the route across the cation planes, taken by single rows of oxygen. It has 8 high summits in PET-MAD, of which r²SCAN+rVV10 refined 1.", "barrier_meV_per_formula_unit": {"r²SCAN+rVV10": 41.1, "PBEsol": 37.7, "LDA": 37.1}, "r²SCAN+rVV10": {"barrier_eV_per_cell": 1.32, "barrier_over_the_lowest_uniform_one": 0.91, "rows_of_oxygen_at_the_top": {"under a fifth of the way": 0, "on their way": 4, "over four fifths of the way": 4}}, "top": {"r²SCAN+rVV10": {"a_b_c_A": [5.304, 5.015, 5.058], "angles_deg": [92.2, 91.4, 91.5], "volume_per_cation_site_A3": 33.6, "by_element": {"Sn": {"coordination": 6.6, "bond_A": 2.13, "bader_charge_e": 2.59}, "Hf": {"coordination": 6.7, "bond_A": 2.136, "bader_charge_e": 2.73}, "O": {"coordination": 3.4, "bond_A": 2.133, "bader_charge_e": -1.36}}, "mean_anion_shifts_from_fluorite_A": {"tetragonal_along_a": 0.292, "polar_along_c": 0.859, "antipolar_along_c": 0.85}, "mean_stress_in_the_plane_GPa": 5.0}, "gap_eV": {"r²SCAN+rVV10": 4.28, "HSE06": 5.34}}}, "changes": {"from": "HfO2 with Sn on 6.25% of the cation sites, as a (111) film at 0% biaxial strain", "the barrier to uniform reversal by the tetragonal structure, in meV per formula unit": {"r²SCAN+rVV10": -13.2, "r²SCAN": -12.2, "PBEsol": -12.7, "LDA": -12.1, "HSE06": -6.3, "methods_agree_on_the_sign": "yes"}, "the barrier to uniform reversal with the layers changing roles, in meV per formula unit": {"r²SCAN+rVV10": -29.9, "r²SCAN": -26.7, "PBEsol": -24.8, "HSE06": -23.2, "methods_agree_on_the_sign": "yes"}, "the barrier to uniform reversal across the cation planes, in meV per formula unit": {"r²SCAN+rVV10": 18.2, "r²SCAN": 20.2, "PBEsol": 16.1, "LDA": 16.4, "HSE06": 21.1, "methods_agree_on_the_sign": "yes"}, "the barrier on the lowest free path found, in meV per formula unit": {"methods_agree_on_the_sign": "yes"}, "the polarisation that reverses by the tetragonal structure, in μC/cm²": {"r²SCAN+rVV10": -6.6, "r²SCAN": -7.6, "PBEsol": -6.4, "LDA": -5.5, "methods_agree_on_the_sign": "yes"}, "the polarisation that reverses across the cation planes, in μC/cm²": {"r²SCAN+rVV10": 4.5, "r²SCAN": 5.4, "PBEsol": 4.3, "LDA": 3.5, "methods_agree_on_the_sign": "yes"}}, "r²SCAN+rVV10_structure_at_the_top_with_the_layers_changing_roles": {"cell_A": [[10.937, -0.22, -0.011], [0.257, 10.011, -0.011], [0.257, -0.22, 10.282]], "fractional_positions": {"Sn": "0.0327 0.9975 0.0179; 0.2180 0.5026 0.2689", "Hf": "0.0244 0.9912 0.5271; 0.9771 0.2438 0.2675; 0.9774 0.2519 0.7693; 0.0222 0.4931 0.0230; 0.0232 0.4926 0.5254; 0.9741 0.7511 0.2693; 0.9799 0.7527 0.7725; 0.2233 0.9995 0.2727; 0.2318 0.0021 0.7671; 0.2715 0.2601 0.0273; 0.2746 0.2571 0.5250; 0.2260 0.4994 0.7706; 0.2741 0.7556 0.0227; 0.2725 0.7535 0.5245; 0.5219 0.9941 0.0237; 0.5228 0.9899 0.5265; 0.4778 0.2483 0.2707; 0.4782 0.2517 0.7714; 0.5239 0.4923 0.0265; 0.5282 0.4925 0.5240; 0.4762 0.7473 0.2692; 0.4800 0.7473 0.7692; 0.7217 0.9991 0.2721; 0.7259 0.0013 0.7710; 0.7705 0.2536 0.0247; 0.7742 0.2553 0.5247; 0.7278 0.5009 0.2697; 0.7278 0.4994 0.7731; 0.7706 0.7567 0.0253; 0.7736 0.7573 0.5280", "O": "0.1699 0.1109 0.1110; 0.0684 0.1035 0.3626; 0.1745 0.1063 0.6085; 0.0700 0.1049 0.8537; 0.0948 0.3708 0.1660; 0.1706 0.3833 0.4199; 0.0965 0.3690 0.6641; 0.1611 0.3764 0.9162; 0.1714 0.6102 0.1080; 0.0674 0.6040 0.3590; 0.1733 0.6061 0.6104; 0.0696 0.6048 0.8609; 0.0865 0.8766 0.1665; 0.1633 0.8756 0.4168; 0.0992 0.8687 0.6657; 0.1655 0.8794 0.9155; 0.4193 0.1454 0.1073; 0.3189 0.1462 0.3571; 0.4212 0.1403 0.6125; 0.3200 0.1480 0.8610; 0.3443 0.3844 0.1720; 0.4211 0.3638 0.4252; 0.3462 0.3787 0.6697; 0.4109 0.3740 0.9204; 0.4223 0.6453 0.1044; 0.3198 0.6433 0.3562; 0.4233 0.6417 0.6071; 0.3211 0.6467 0.8555; 0.3407 0.8789 0.1672; 0.4123 0.8693 0.4183; 0.3493 0.8786 0.6648; 0.4133 0.8723 0.9164; 0.6691 0.1080 0.1111; 0.5667 0.1027 0.3625; 0.6731 0.1060 0.6090; 0.5692 0.1049 0.8600; 0.5949 0.3698 0.1670; 0.6699 0.3804 0.4180; 0.5976 0.3691 0.6662; 0.6618 0.3758 0.9175; 0.6713 0.6077 0.1102; 0.5696 0.6024 0.3584; 0.6741 0.6077 0.6129; 0.5703 0.6029 0.8611; 0.5887 0.8725 0.1660; 0.6630 0.8759 0.4186; 0.5983 0.8683 0.6659; 0.6634 0.8790 0.9178; 0.9199 0.1358 0.1046; 0.8191 0.1455 0.3564; 0.9228 0.1440 0.6077; 0.8198 0.1490 0.8560; 0.8449 0.3741 0.1674; 0.9187 0.3666 0.4183; 0.8479 0.3827 0.6646; 0.9093 0.3753 0.9171; 0.9187 0.6393 0.1092; 0.8207 0.6440 0.3628; 0.9247 0.6457 0.6096; 0.8213 0.6496 0.8569; 0.8339 0.8686 0.1762; 0.9129 0.8719 0.4208; 0.8492 0.8825 0.6690; 0.9144 0.8745 0.9251"}}, "run_times": ["tighter r²SCAN+rVV10 relaxations of the phases in our DFT code, 7 runs (96 atoms): 66 to 194 s each on 8 vCPUs (AMD EPYC 9755, Intel Xeon).", "one route's r²SCAN+rVV10 relaxations and elastic bands in our DFT code, with starts and steps from PET-MAD, 4 runs (96 atoms): 833 to 1,469 s each on 8 vCPUs (AMD EPYC 9755).", "a search for paths with PET-MAD, and its r²SCAN+rVV10 saddles in our DFT code, 2 runs (96 atoms): 602 to 1,712 s each on 16 vCPUs (AMD EPYC 9755, Intel Xeon 6975P-C).", "r²SCAN+rVV10 single points in our DFT code, with a search for lower electronic states and Bader charges (96 atoms): 2,913 s on 8 vCPUs (AMD EPYC 9755).", "the phases, bands and saddle relaxed again in r²SCAN, in our DFT code, with steps from PET-MAD (96 atoms): 2,333 s on 8 vCPUs (AMD EPYC 9755).", "tighter r²SCAN relaxations of the phases in our DFT code (96 atoms): 443 s on 8 vCPUs (AMD EPYC 9755).", "r²SCAN single points in our DFT code, with a search for lower electronic states (96 atoms): 1,303 s on 8 vCPUs (AMD EPYC 9755).", "the phases, bands and saddle relaxed again in PBEsol, in our DFT code, with steps from PET-MAD (96 atoms): 1,693 s on 8 vCPUs (AMD EPYC 9755).", "tighter PBEsol relaxations of the phases in our DFT code (96 atoms): 442 s on 8 vCPUs (AMD EPYC 9755).", "PBEsol single points in our DFT code, with a search for lower electronic states (96 atoms): 327 s on 8 vCPUs (AMD EPYC 9755).", "the phases, bands and saddle relaxed again in LDA, in our DFT code, with steps from PET-MAD (96 atoms): 2,023 s on 8 vCPUs (AMD EPYC 9755).", "tighter LDA relaxations of the phases in our DFT code (96 atoms): 214 s on 8 vCPUs (AMD EPYC 9755).", "LDA single points in our DFT code, with a search for lower electronic states (96 atoms): 234 s on 8 vCPUs (AMD EPYC 9755).", "HSE06 single points in our DFT code, with a search for lower electronic states, 2 runs (96 atoms): 84 to 100 s each on one H100.", "r²SCAN+rVV10 single points in our DFT code, with a search for lower electronic states and Berry phases (96 atoms): 3,724 s on 8 vCPUs (AMD EPYC 9755).", "r²SCAN single points in our DFT code, with a search for lower electronic states and Berry phases (96 atoms): 2,401 s on 8 vCPUs (AMD EPYC 9755).", "PBEsol single points in our DFT code, with a search for lower electronic states and Berry phases (96 atoms): 997 s on 8 vCPUs (AMD EPYC 9755).", "LDA single points in our DFT code, with a search for lower electronic states and Berry phases (96 atoms): 796 s on 8 vCPUs (AMD EPYC 9755)."]}